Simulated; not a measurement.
{"fragment": "Cu(hfac)(cod)", "formula": "CuC13H13O2F6", "covered_by": "C2H5*, 7 in the cell, or 3.8 a nm²", "abbreviations": {"cod": "1,5-cyclooctadiene, C8H12", "hfac": "hexafluoroacetylacetonate, C5HO2F6"}, "face": "θ-CuAl₂(001)", "about": "Part of a network of reactions for the thermal atomic layer deposition of CuAl2 on itself. The slab was cut from the crystal at rev-vdW-DF2's lattice (a = 6.044, c = 4.870 Å), and is 7.1 Å thick, with its lowest 55% of atoms held and Al outermost. In rev-vdW-DF2 it had the lowest surface energy of 29 endings of 9 low-index faces that aren't polar, each in its smallest cell, at chemical potentials midway between those of the film's equilibria with its two neighbouring solids. In rev-vdW-DF2's tests of this slab with Cl, CO and an adatom, a finer k-mesh than the energies' moved an energy of adsorption by up to 0.07 eV (5.8%), a wider cell (where the site was the same) by 0.02 eV (1.8%), and more held layers by 0.10 eV (8.0%), where the percentages are of those energies' mean size. The film is taken to be this form of the crystal, though it may grow in another, or be amorphous.", "method": "Plane-wave PAW DFT in our DFT code. rev-vdW-DF2 made the structures and vibrations, from starts that learned potentials proposed, and r²SCAN+rVV10, optB88-vdW and RPBE are single points on those structures. optB88-vdW is close kin to rev-vdW-DF2, so their agreement shows little. RPBE has no dispersion, so it binds large fragments too weakly, to the slab and to each other. A star marks what is adsorbed. Energies are electronic, with no zero-point energy unless they say so. PET-MAD ran with D3 dispersion. The slab is Al80Cu30, with its lowest 60 atoms held, in a cell of 1.83 nm² by 30 Å, with a dipole correction. Its k-mesh is 2×2 shifted for structures and 3×3 for energies, which are extrapolated from a Gaussian smearing of 0.2 eV. Each energy had a search for lower electronic states. rev-vdW-DF2's also tested for a magnet, and the other methods have spin only where it found one. In a bond or a structure the slab's atoms are marked (s) and the layer's (l), and z is from the slab's highest atom under the layer alone. Atoms count as bonded within 1.22 times the sum of their covalent radii plus 0.1 Å, and hollows of different stacking aren't told apart. Wavenumbers are with the slab held still, so by the reduced mass the stretch of a bond to one of its atoms is too low, by up to about half where that atom is much the lighter. The layer is held still too, so the stretch of a heavy atom's bond to one of its light atoms can be several times too low. The layer's copies are spectators, and whatever the equation names is added to them. Every structure has that same count, which stay whole on the slab but are arranged anew, and its energy is taken against the layer alone, as its own search arranged it, which needn't be the lowest way. What is added can squeeze the spectators into the rest of a small cell, which can cost more than on a wide face at this coverage. Only a metal atom that is added, bare or in a complex, may bond to spectators, and not if one of its ligands is their like. Any other bond to one counts as another species, and so as another step. Whether such a layer would form, or last at a process's temperature, isn't tested here.", "the_layer_alone_in_rev-vdW-DF2": {"copies_by_their_bonds": {"C to 1 Al": 7}}, "known_errors": ["Against 9 binding energies of H, O and small molecules on Ru, Rh and Ir, derived from measurements, the mean absolute error was 0.33 eV (29% of the mean size) in rev-vdW-DF2, 0.49 (43%) in r²SCAN+rVV10, 0.33 (29%) in optB88-vdW and 0.29 (25%) in RPBE. In rev-vdW-DF2, all of them were too strong. RPBE's error is mostly that of NH₃ and two alkanes, which it binds too weakly or not at all. In rev-vdW-DF2, 7 differences between them of over 0.2 eV (0.61 on average) were 25% off, and 100% had the right sign. So rev-vdW-DF2 missed our pass mark (0.2 eV and 25%, with differences under 50% off and 85% right in sign). Trends between faces are barely tested. No measured case had a halogen, a precursor or a large ligand, or was on Mo or a compound.", "In all 26 whole reactions that were checked against tabulated enthalpies (of metal halides, carbonyls and RuO₄), all four methods put the way from the gaseous precursor to the film too far uphill, by a mean 1.6 to 1.9 eV a molecule (47% to 57% of the mean size). Their spread doesn't show this error, and how it's shared among the steps is unknown.", "That check is of clean faces. Among spectators only two values were checked, water's binding among O on Ru and CO's barrier to burning among O on Rh (with 0.44 of a layer, against the measured 0.5), and the mean absolute error was 0.18 eV (20% of the mean size) in rev-vdW-DF2, 0.33 (37%) in r²SCAN+rVV10, 0.18 (21%) in optB88-vdW and 0.27 (30%) in RPBE. These are too few for a pass.", "A lower arrangement may exist. A fragment that is no step's reactant has seldom had such a start.", "Of 161 random states and tops on covered faces, a search twice as long from another seed found one lower by over 0.1 eV for 29 (18%), by 1.12 eV at most, and only a higher one for 25. It found one for 1 of the 2 that had none.", "In 14 random cases with no spin in the narrower cells, VASP's r²SCAN+rVV10 gave the saddles' heights over their two ends within 0.008 eV of this program's on average (1.0% of their mean size), and 0.04 eV at worst."], "search": "The learned potential PET-MAD relaxed 112 starts, and then 128 changes to the lowest. The starts brought the free molecule down onto the layer or into a hole in it, or took its poses from the clean face, so a lower form may lie behind a barrier. One more had DFT's state on the clean face, held while the spectators settled. Some were set aside, as it broke up (14 starts). Another learned potential relaxed the lowest again. DFT relaxed 6 of the proposed structures.", "reaction": "Cu(hfac)(cod)(g) → Cu(hfac)(cod)*", "its_energy_eV": {"covered": {"rev-vdW-DF2": -2.3, "r²SCAN+rVV10": -3.01, "optB88-vdW": -2.71, "signs": "differ, but only by RPBE's"}, "clean": {"rev-vdW-DF2": -3.12, "r²SCAN+rVV10": -3.27, "optB88-vdW": -3.44, "RPBE": -0.78}}, "rise_from_the_clean_face_eV": {"rev-vdW-DF2": 0.82, "optB88-vdW": 0.73, "signs": "agree"}, "entrance": {"about": "A rough estimate of what it costs to get through the layer. PET-MAD pressed the molecule through the layer onto the slab and lifted it off in several ways, and DFT relaxed only the highest point of the lowest one or two, with the height of its centre held and springs that keep its bonds from stretching far, which can raise it. A point whose layer then moved by over 0.8 Å is passed over, so the easiest way in may be lower. It lay 2.7 Å from the slab. That is no saddle, it includes any rearranging of the layer, and the factor has no entropy. In rev-vdW-DF2 it takes 0.6 eV/Å to hold it there, so it's on a steep slope, and the top lies elsewhere. The layer moved by up to 0.4 Å in that relaxation, so a point further in may lie higher.", "above_the_free_molecule_eV": {"r²SCAN+rVV10": 0.05, "optB88-vdW": 0.07, "RPBE": 2.85, "signs": "agree"}, "°C": [200, 300, 400], "log10_Boltzmann_factor": {"rev-vdW-DF2": [-4.4, -3.6, -3.1], "r²SCAN+rVV10": [-0.6, -0.5, -0.4], "optB88-vdW": [-0.8, -0.6, -0.5], "RPBE": [-30.4, -25.1, -21.4], "range": [29.8, 24.6, 21.0], "range_without_RPBE": [3.8, 3.1, 2.7]}}, "in_rev-vdW-DF2": {"bonded": "Cu to 2 Al; O to 1 Al (×2); C to 1 Al", "bonded_on_the_clean_face": "Cu to 1 Al; O to 1 Al; C to 1 Al; O to 2 Al", "bonds_to_the_slab_Å": {"Cu1–Al(s)": [2.44, 2.64], "O22–Al(s)": [1.83], "C26–Al(s)": [2.22], "O27–Al(s)": [1.81]}, "own_bonds_Å": {"Cu1–C2": 2.17, "Cu1–C4": 2.12, "C2–C4": 1.38, "C4–C6": 1.51, "C6–C9": 1.55, "C9–C12": 1.5, "C12–C14": 1.34, "C14–C16": 1.51, "C2–C19": 1.5, "C16–C19": 1.55, "O22–C23": 1.34, "C23–C24": 1.35, "C24–C26": 1.48, "Cu1–O27": 2.12, "C26–O27": 1.44, "C26–C28": 1.53, "C28–F29": 1.37, "C28–F30": 1.36, "C28–F31": 1.36, "C23–C32": 1.52, "C32–F33": 1.35, "C32–F34": 1.37, "C32–F35": 1.35}, "bader_charge_e": -2.37, "bader_charges_e": {"Cu1": 0.01, "C2": -0.1, "C4": -0.1, "C6": 0.04, "C9": 0.05, "C12": -0.04, "C14": -0.04, "C16": 0.04, "C19": 0.06, "O22": -1.34, "C23": 0.58, "C24": -0.05, "C26": 0.03, "O27": -1.29, "C28": 1.68, "F29": -0.63, "F30": -0.64, "F31": -0.66, "C32": 1.71, "F33": -0.63, "F34": -0.62, "F35": -0.64}, "work_function_eV": {"the_layer_alone": 4.27, "with_it": 4.17}, "to_the_nearest_spectators_Å": ["F35–H(l) 2.15", "F31–H(l) 2.26", "F31–H(l) 2.34"], "structure_Å": "Cu1 0.00 0.00 1.71; C2 0.18 -0.28 3.85; H3 -0.51 0.53 4.09; C4 -0.34 -1.41 3.26; H5 -1.42 -1.39 3.07; C6 0.27 -2.79 3.19; H7 -0.57 -3.49 3.13; H8 0.83 -2.93 2.25; C9 1.16 -3.21 4.38; H10 1.33 -4.29 4.30; H11 2.16 -2.75 4.30; C12 0.54 -2.91 5.72; H13 -0.06 -3.71 6.15; C14 0.65 -1.77 6.42; H15 0.13 -1.73 7.38; C16 1.37 -0.50 6.05; H17 0.84 0.34 6.52; H18 2.38 -0.50 6.50; C19 1.52 -0.18 4.54; H20 1.89 0.86 4.47; H21 2.27 -0.81 4.06; O22 -2.39 0.37 1.75; C23 -2.63 1.42 2.56; C24 -2.06 2.65 2.56; H25 -2.48 3.34 3.29; C26 -0.84 3.15 1.89; O27 0.04 2.10 1.43; C28 -0.07 3.89 2.98; F29 0.35 3.04 3.98; F30 -0.81 4.85 3.59; F31 1.06 4.48 2.52; C32 -3.51 1.06 3.75; F33 -3.74 2.11 4.58; F34 -2.89 0.10 4.50; F35 -4.72 0.55 3.42; Al(s) -1.98 0.16 -0.02; Al(s) 0.64 -0.81 -0.50; Al(s) -1.44 4.30 0.08; Al(s) 0.57 2.25 -0.29; H(l) -6.29 0.79 1.98; H(l) 3.21 4.05 1.94; H(l) 0.35 6.61 1.87"}, "notes": ["Cu(hfac)(cod)* is bound differently on the clean face (Cu to 1 Al; O to 1 Al; C to 1 Al; O to 2 Al), so the two faces' values are of unlike states."], "doubts": ["Some of these results are doubtful; see the notes after them."], "notes_on_the_results": {"doubts": ["In rev-vdW-DF2 1 of 6 starts of Cu(hfac)(cod)* didn't stay as they were. The lowest of those became Cu(cod)* + hfac*, 0.21 eV below the given state, which may be short-lived.", "On PET-MAD 14 of 112 starts of Cu(hfac)(cod)* broke up, so it may split where it reaches the slab, as most of those starts put it in a ready hole in the layer. Its state is only the lowest that stayed whole.", "In rev-vdW-DF2 4 of 5 starts of Cu(hfac)(cod)* on the clean face didn't stay as they were. The lowest of those became Cu(cod)* + hfac*, 0.62 eV below the given state, which may be short-lived.", "On PET-MAD 19 of 112 starts of Cu(hfac)(cod)* on the clean face broke up, so it may split as it lands. Its state is only the lowest that stayed whole."]}, "run_times": ["a search for a fragment's layers with the learned potential PET-MAD (250 atoms): 13,438 s on 16 vCPUs (AMD EPYC).", "anneals by molecular dynamics, and relaxations with a learned potential, and not DFT (159 atoms): 118 s on one shared H100.", "relaxations with a learned potential, and not DFT, 2 runs (159 to 194 atoms): 2 s each on one shared H100.", "rev-vdW-DF2 relaxation of a slab in our DFT code, 11 runs (159 to 194 atoms): 131 to 1,181 s each on 16 vCPUs (AMD EPYC, Intel Xeon).", "rev-vdW-DF2 single point on a slab in our DFT code, with a search for lower electronic states, 5 runs (159 atoms): 38 to 503 s each on 16 vCPUs (AMD EPYC, Intel Xeon).", "a search for a fragment's poses with the learned potential PET-MAD (145 atoms): 3,083 s on 16 vCPUs (AMD EPYC).", "a search for a fragment's poses among spectators with the learned potential PET-MAD (194 atoms): 5,325 s on 16 vCPUs (Intel Xeon).", "a search for spectators' places around a held fragment with the learned potential PET-MAD (194 atoms): 615 s on 16 vCPUs (AMD EPYC).", "r²SCAN+rVV10 single point on a slab in our DFT code, with a search for lower electronic states, 4 runs (159 to 194 atoms): 239 to 621 s each on 16 vCPUs (AMD EPYC, Intel Xeon).", "optB88-vdW single point on a slab in our DFT code, with a search for lower electronic states, 4 runs (159 to 194 atoms): 95 to 394 s each on 16 vCPUs (AMD EPYC, Intel Xeon).", "RPBE single point on a slab in our DFT code, with a search for lower electronic states, 4 runs (159 to 194 atoms): 73 to 289 s each on 16 vCPUs (AMD EPYC, Intel Xeon).", "a run of our DFT code that needed more memory, 2 runs (194 atoms): 266 to 296 s each on 16 vCPUs (AMD EPYC).", "rev-vdW-DF2 single point on a slab in our DFT code, with a search for lower electronic states, 2 runs (194 atoms): 195 to 257 s each on 32 vCPUs (AMD EPYC, Intel Xeon).", "rev-vdW-DF2 force constants of an adsorbate by finite differences in our DFT code, 6 runs (194 atoms): 960 to 2,552 s each on 16 vCPUs (AMD EPYC, Intel Xeon).", "rev-vdW-DF2 relaxation with a molecule's height held in our DFT code, with the learned potential PET-MAD choosing the steps, 2 runs (194 atoms): 340 to 948 s each on 16 vCPUs (Intel Xeon)."]}